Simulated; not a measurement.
{"material": "amorphous SiO₂/largely crystalline HfO₂ with an oxide layer of 75% B and 25% Ba", "family": "dipole layers between amorphous silica and largely crystalline hafnia", "design": {"dopant": "B", "codopant": "Ba", "share": 25}, "added_cations_1e14_per_cm2": {"B": 5.44, "Ba": 1.81}, "method": "Learned potentials made this structure. NEP89 quenched the two films, and PET-MAD relaxed them, and then, with every mass set to 25 u, melted the middle of the stack at 5000 K, held it at 3200 K for 4.5 ps, cooled it to 1400 K in 9 ps and then to 100 K, and relaxed it. r²SCAN at 500 eV (PAW, Γ point, dipole correction) then relaxed it for up to 12 steps, towards 0.12 eV/Å. Atoms tagged 0 stayed where the potentials put them, and those tagged 2 moved as one body. The undoped stacks' and crystalline oxides' values were calculated beforehand in the DFT code, with the same PAW files. A threshold shift is the vacuum step of a blank, which is the same stack with a layer of HfO₂, less this stack's.", "check_against_measurements": "This method missed its check: for six elements, differences between mean shifts were 0.32 V off, where 0.25 was allowed and predicting no change gives 0.44. That supports a large change's direction, and not its size. The other quantities are unchecked. No measured shift was compared for B. No measured shift was compared for Ba.", "limits": "There is no silicon channel, gate metal or fixed charge, and the layer was put at the interface by hand. The potentials have no explicit long-range electrostatics. PET-MAD's energies favour large dipoles more than r²SCAN's do, so it probably exaggerates differences between layers. The slab's free faces can set its gap. The melt's height is fixed by an assumed volume for each oxide, which the added thickness mostly repeats.", "note": "This is one small glass. Its step scatters from glass to glass by 0.6 to 1.2 V, depending on the layer, so only the mean of many is a prediction. A state's shares are as the DFT code divides it among the atoms, and another division would give other shares.", "zero_of_the_shifts": "The blank only adds HfO₂ to HfO₂, which should shift nothing, yet its vacuum step lies 0.26 ± 0.05 V from that of the stack with no layer, for an unknown cause. So the zero of these shifts is unsure by about that much, and those from the blank were mostly more negative than the measured ones.", "threshold_shift_of_all_cells_V": {"mean": -0.662, "standard_error": 0.083, "cells": 128, "mean_from_the_stack_with_no_layer": -0.397}, "r2SCAN": {"vacuum_step_hafnia_less_silica_eV": -0.52, "slab_gap_eV": 4.279, "highest_filled_state_shares": {"O": 0.96, "Si": 0.0, "Hf": 0.04, "B": 0.0, "Ba": 0.0}, "lowest_empty_state_shares": {"O": 0.41, "Si": 0.01, "Hf": 0.57, "B": 0.01, "Ba": 0.01}, "threshold_shift_V": -0.446, "largest_force_left_eV_per_angstrom": 0.092, "dopants": {"B": {"effective_coordination_number": 2.96, "oxygen_bond_angstrom": 1.367, "share_of_its_oxygens_on_Si": 0.44, "share_of_its_oxygens_on_Hf": 0.61}, "Ba": {"effective_coordination_number": 6.67, "oxygen_bond_angstrom": 2.755, "share_of_its_oxygens_on_Si": 0.25, "share_of_its_oxygens_on_Hf": 0.88}}, "Si_O_Si_bridges": 40, "oxygens_on_one_Si": 16, "O_O_bonds": 0}, "HSE06_on_that_structure": {"vacuum_step_hafnia_less_silica_eV": -0.589, "slab_gap_eV": 5.388}, "structure_from_the_learned_potentials": {"cell_angstrom": [10.5, 10.5, 29.0], "elements": "O Si Si Si O O O Si O O O O O O O Si O O Si Si O O Si O O Si O O Si O Si O Si O Si O O O Si O O O O O Si Si O O O Si O O O O Si O O Si O O O O O Si O Si O Si Si Si O O O O Hf O O O Hf Hf O Hf O Hf Hf O O Hf O O O O Hf O O O O Hf Hf O O O Hf O O Hf O O O O Hf O Hf Hf O O Hf Hf Hf O O O O O O O O O Hf O O Hf Hf Hf Hf O O O O Hf O O O O B Ba O O O Ba O O B B O O B B O O O O B", "tags": "0001010110010101001110110111000101111000000100001001010101111010110001011212121111122222121211121222222211212221121212112122121111212212112221111111111111111111111", "positions_angstrom": [[7.743, 0.365, 5.628], [9.655, 6.299, 8.247], [7.18, 1.645, 6.503], [8.426, 5.893, 11.042], [1.966, 5.513, 5.83], [2.73, 3.913, 9.82], [10.245, 7.582, 7.462], [2.032, 9.319, 10.389], [2.798, 0.938, 13.332], [6.762, 8.245, 5.434], [7.498, 1.3, 8.081], [0.568, 10.052, 10.614], [8.402, 5.485, 7.596], [9.264, 2.44, 12.679], [0.429, 5.288, 8.169], [8.539, 1.169, 13.401], [3.124, 0.401, 6.855], [3.268, 7.054, 7.593], [1.095, 5.249, 16.524], [1.977, 3.461, 11.205], [6.836, 6.244, 11.174], [9.973, 4.476, 5.877], [5.53, 7.168, 11.043], [2.136, 7.841, 11.115], [5.882, 6.712, 7.421], [9.577, 3.203, 11.275], [4.432, 6.893, 12.22], [7.533, 10.21, 10.096], [1.796, 0.036, 7.725], [5.55, 1.588, 6.304], [4.544, 6.226, 8.179], [2.68, 3.684, 12.637], [3.195, 3.532, 8.271], [5.959, 8.713, 11.344], [2.983, 7.591, 12.498], [9.71, 0.146, 13.879], [1.616, 1.878, 11.066], [1.057, 1.199, 8.619], [6.973, 10.341, 8.63], [4.412, 6.795, 5.294], [4.245, 4.676, 7.797], [9.366, 8.758, 5.443], [4.045, 2.17, 8.38], [3.03, 9.082, 13.284], [7.913, 9.271, 6.023], [8.308, 4.665, 6.199], [7.144, 5.593, 5.396], [2.264, 9.379, 8.77], [3.122, 10.204, 11.237], [2.872, 6.86, 6.015], [5.365, 10.351, 8.272], [4.758, 6.733, 9.7], [7.734, 9.245, 7.672], [7.292, 4.058, 15.356], [6.051, 6.814, 5.809], [9.653, 1.949, 10.227], [7.751, 3.126, 6.173], [7.346, 9.561, 11.544], [1.196, 4.209, 15.322], [5.254, 8.526, 14.965], [8.43, 4.274, 10.915], [1.903, 3.441, 7.259], [8.517, 8.531, 11.903], [0.908, 4.65, 6.736], [0.446, 4.085, 11.295], [5.143, 9.572, 16.141], [0.64, 10.018, 6.754], [0.274, 8.526, 6.262], [4.538, 0.976, 7.422], [0.542, 1.121, 10.137], [1.712, 7.989, 5.625], [9.172, 6.59, 9.772], [0.872, 4.054, 20.064], [2.181, 5.772, 21.884], [0.044, 9.346, 19.337], [10.154, 2.277, 21.678], [5.99, 2.34, 17.631], [2.182, 9.272, 21.887], [5.139, 2.343, 19.451], [6.011, 5.888, 19.347], [8.875, 2.835, 16.452], [10.07, 5.555, 19.576], [3.545, 6.975, 16.548], [3.648, 9.271, 23.284], [6.312, 0.528, 22.183], [7.427, 2.279, 21.885], [4.899, 5.777, 21.7], [6.312, 7.526, 22.183], [1.289, 9.611, 17.84], [4.942, 0.525, 23.657], [0.688, 9.279, 15.135], [7.758, 4.028, 23.701], [2.268, 0.81, 16.954], [6.166, 4.001, 20.065], [6.202, 5.32, 17.495], [7.424, 9.278, 21.888], [5.77, 9.099, 17.597], [3.647, 2.271, 23.285], [8.904, 2.276, 23.265], [10.197, 7.526, 23.632], [7.756, 0.529, 23.7], [10.153, 5.775, 21.678], [3.646, 5.771, 23.282], [4.899, 9.277, 21.701], [0.549, 7.405, 19.863], [9.227, 1.828, 18.214], [2.499, 7.521, 23.701], [8.385, 6.391, 16.185], [2.5, 4.021, 23.7], [4.943, 7.523, 23.658], [1.068, 0.521, 22.166], [3.167, 2.252, 15.879], [8.111, 4.734, 17.263], [1.068, 4.021, 22.163], [0.765, 1.957, 17.957], [2.499, 0.521, 23.706], [1.907, 2.357, 19.629], [8.904, 5.775, 23.265], [2.13, 2.638, 14.331], [3.524, 3.419, 19.588], [10.198, 4.023, 23.633], [9.06, 8.662, 17.889], [10.195, 0.526, 23.633], [4.943, 4.025, 23.659], [6.402, 7.837, 19.949], [4.9, 2.278, 21.702], [3.393, 1.108, 18.606], [6.106, 0.458, 19.93], [7.24, 9.554, 18.934], [10.315, 5.157, 17.542], [2.182, 2.27, 21.887], [9.589, 7.859, 16.065], [1.067, 7.522, 22.163], [8.903, 9.276, 23.265], [2.471, 8.131, 15.302], [7.426, 5.777, 21.886], [8.815, 3.516, 18.968], [7.587, 0.634, 17.444], [7.758, 7.526, 23.7], [6.312, 4.027, 22.184], [10.153, 9.276, 21.678], [5.678, 0.602, 16.006], [8.982, 0.176, 19.466], [7.744, 1.814, 14.625], [8.872, 7.651, 12.908], [5.776, 6.108, 14.934], [2.424, 6.811, 13.778], [0.882, 1.142, 15.247], [9.083, 6.352, 12.469], [3.704, 8.98, 19.42], [3.464, 9.744, 16.279], [8.192, 5.956, 19.08], [3.359, 6.17, 17.66], [3.004, 10.354, 12.62], [7.436, 0.313, 12.57], [1.197, 0.438, 20.132], [0.268, 0.036, 14.724], [7.958, 2.907, 15.401], [2.362, 5.227, 17.561], [8.929, 8.015, 14.193], [4.076, 6.384, 18.792], [0.893, 6.86, 16.027], [6.402, 1.22, 16.986]]}, "structure_after_r2SCAN": {"cell_angstrom": [10.5, 10.5, 29.0], "elements": "O Si Si Si O O O Si O O O O O O O Si O O Si Si O O Si O O Si O O Si O Si O Si O Si O O O Si O O O O O Si Si O O O Si O O O O Si O O Si O O O O O Si O Si O Si Si Si O O O O Hf O O O Hf Hf O Hf O Hf Hf O O Hf O O O O Hf O O O O Hf Hf O O O Hf O O Hf O O O O Hf O Hf Hf O O Hf Hf Hf O O O O O O O O O Hf O O Hf Hf Hf Hf O O O O Hf O O O O B Ba O O O Ba O O B B O O B B O O O O B", "tags": "0001010110010101001110110111000101111000000100001001010101111010110001011212121111122222121211121222222211212221121212112122121111212212112221111111111111111111111", "positions_angstrom": [[7.743, 0.365, 5.628], [9.655, 6.299, 8.247], [7.18, 1.645, 6.503], [8.404, 5.886, 11.028], [1.966, 5.513, 5.83], [2.709, 3.883, 9.821], [10.245, 7.582, 7.462], [2.013, 9.285, 10.378], [2.838, 0.85, 13.323], [6.762, 8.245, 5.434], [7.498, 1.3, 8.081], [0.552, 10.025, 10.593], [8.402, 5.485, 7.596], [9.14, 2.417, 12.641], [0.429, 5.288, 8.169], [8.474, 1.084, 13.306], [3.124, 0.401, 6.855], [3.268, 7.054, 7.593], [0.95, 5.073, 16.436], [1.957, 3.422, 11.208], [6.81, 6.228, 11.151], [9.973, 4.476, 5.877], [5.486, 7.126, 11.044], [2.102, 7.79, 11.06], [5.882, 6.712, 7.421], [9.536, 3.18, 11.257], [4.382, 6.824, 12.203], [7.524, 10.156, 10.082], [1.796, 0.036, 7.725], [5.55, 1.588, 6.304], [4.544, 6.226, 8.179], [2.657, 3.612, 12.639], [3.195, 3.532, 8.271], [5.872, 8.684, 11.313], [2.92, 7.507, 12.455], [9.675, 0.036, 13.633], [1.596, 1.836, 11.08], [1.057, 1.199, 8.619], [6.973, 10.341, 8.63], [4.412, 6.795, 5.294], [4.245, 4.676, 7.797], [9.366, 8.758, 5.443], [4.045, 2.17, 8.38], [2.959, 8.982, 13.254], [7.913, 9.271, 6.023], [8.308, 4.665, 6.199], [7.144, 5.593, 5.396], [2.264, 9.379, 8.77], [3.114, 10.142, 11.227], [2.872, 6.86, 6.015], [5.365, 10.351, 8.272], [4.724, 6.708, 9.697], [7.734, 9.245, 7.672], [7.266, 3.881, 15.238], [6.051, 6.814, 5.809], [9.641, 1.925, 10.213], [7.751, 3.126, 6.173], [7.258, 9.517, 11.518], [1.032, 4.05, 15.217], [5.155, 8.333, 14.878], [8.416, 4.271, 10.87], [1.903, 3.441, 7.259], [8.422, 8.486, 11.883], [0.908, 4.65, 6.736], [0.42, 4.034, 11.301], [5.014, 9.387, 16.04], [0.64, 10.018, 6.754], [0.274, 8.526, 6.262], [4.538, 0.976, 7.422], [0.528, 1.097, 10.132], [1.712, 7.989, 5.625], [9.168, 6.591, 9.768], [0.706, 3.79, 19.979], [1.989, 5.505, 21.798], [-0.108, 9.109, 19.24], [9.962, 2.01, 21.592], [5.847, 2.125, 17.548], [1.99, 9.005, 21.801], [4.972, 2.096, 19.364], [5.886, 5.639, 19.255], [8.775, 2.64, 16.435], [9.915, 5.307, 19.512], [3.4, 6.812, 16.482], [3.455, 9.004, 23.199], [6.12, 0.261, 22.097], [7.235, 2.012, 21.799], [4.707, 5.51, 21.615], [6.12, 7.259, 22.097], [1.103, 9.347, 17.681], [4.75, 0.258, 23.571], [0.536, 9.108, 14.98], [7.566, 3.761, 23.616], [2.109, 0.606, 16.875], [5.997, 3.744, 19.969], [6.093, 5.102, 17.393], [7.232, 9.011, 21.802], [5.609, 8.912, 17.506], [3.455, 2.004, 23.199], [8.712, 2.009, 23.18], [10.004, 7.26, 23.546], [7.564, 0.262, 23.614], [9.961, 5.508, 21.592], [3.454, 5.504, 23.197], [4.707, 9.01, 21.616], [0.387, 7.166, 19.778], [9.057, 1.618, 18.191], [2.307, 7.254, 23.615], [8.306, 6.206, 16.1], [2.307, 3.754, 23.615], [4.751, 7.256, 23.572], [0.876, 0.254, 22.08], [3.003, 2.113, 15.882], [8.013, 4.547, 17.176], [0.875, 3.754, 22.077], [0.592, 1.697, 17.891], [2.307, 0.254, 23.62], [1.747, 2.11, 19.564], [8.712, 5.508, 23.179], [2.04, 2.489, 14.29], [3.354, 3.168, 19.514], [10.006, 3.756, 23.548], [8.871, 8.448, 17.826], [10.003, 0.259, 23.547], [4.751, 3.758, 23.573], [6.234, 7.594, 19.85], [4.708, 2.011, 21.616], [3.228, 0.858, 18.522], [5.932, 0.217, 19.846], [7.079, 9.32, 18.859], [10.2, 4.943, 17.475], [1.99, 2.003, 21.801], [9.442, 7.717, 16.007], [0.875, 7.255, 22.077], [8.711, 9.009, 23.179], [2.312, 7.962, 15.252], [7.234, 5.51, 21.8], [8.68, 3.324, 18.921], [7.45, 0.425, 17.377], [7.565, 7.259, 23.614], [6.12, 3.76, 22.098], [9.96, 9.009, 21.592], [5.568, 0.407, 15.898], [8.829, -0.063, 19.409], [7.723, 1.605, 14.607], [8.733, 7.62, 12.91], [5.668, 5.9, 14.881], [2.302, 6.699, 13.685], [0.783, 0.962, 15.106], [9.032, 6.336, 12.473], [3.557, 8.736, 19.326], [3.336, 9.571, 16.176], [8.049, 5.736, 18.994], [3.231, 5.958, 17.562], [2.996, 10.259, 12.613], [7.314, 0.289, 12.502], [1.054, 0.156, 20.035], [0.17, -0.129, 14.548], [7.909, 2.721, 15.349], [2.246, 5.012, 17.429], [8.66, 7.986, 14.194], [3.956, 6.135, 18.692], [0.74, 6.688, 15.961], [6.273, 1.01, 16.905]]}, "run_times": ["melt and quench of 2 cells with the learned potential PET-MAD, 64 runs (163 atoms): 2,264 to 5,945 s each on 4 vCPUs (AMD EPYC, Intel Xeon).", "r²SCAN relaxation, 128 runs (163 atoms): 100 to 1,123 s each on 16 vCPUs (AMD EPYC, Intel Xeon).", "HSE06 single point, 4 runs (163 atoms): 363 to 443 s each on 16 vCPUs (AMD EPYC)."]}